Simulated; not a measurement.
{"formula": "Sc2RuAl3", "space_group": "P6_3/mmc", "property": "surface energy and work function", "of": {"face": "(1 0 -1 1)", "termination": "half a plane of Ru, with 2 Al at 0.34 Å beneath it as cut"}, "method": {"name": "r²SCAN on a slab", "program": "dft", "known_error": "In our r²SCAN tests on four faces of Fe and Ni, work functions were 0.25 to 1.0 eV too low, and Fe's mean surface energy matched measurement; other magnets' are untested."}, "notes": ["The slab was started in the crystal's magnetic order, and no other was tried at the face.", "The surface stress is rough: in our test on one face of a metal, it went from 0.8 to 1.9 N/m with the mesh and the thickness.", "The cut leaves half of one plane on each side, and a face that ends in a whole plane can have very different values.", "The slab is bare and stoichiometric. A learned potential (PET-OMat) chose its cut and starting positions, from which r²SCAN relaxed it. A reconstruction may have been missed, and no other thickness was tried."], "caution": "The crystal's structure or ground state is in some doubt; see the notes after the results.", "structure": {"cell": {"a": 5.281, "c": 8.528}, "sites": [["Sc", "4f", "1/3", "2/3", 0.0546], ["Ru", "2a", 0, 0, 0], ["Al", "6h", 0.8353, 0.6706, 0.25]], "relaxed_in": "r²SCAN", "starting_structure": "a calculated one from the Materials Project", "slab": {"atoms": 72, "thickness_A": 12.1, "surface_cell": {"a": 10.03, "b": 10.56, "gamma": 105.3}}}, "values": {"surface_energy_J_per_m2": 1.84, "work_function_eV": 3.88, "tensile_surface_stress_averaged_over_directions_N_per_m": 1.8, "outer_atoms_move_out_from_slab_middle_A": {"Ru": -0.46}}, "ground_state": {"method": "r²SCAN", "program": "dft", "energy_above_hull_meV_per_atom": 0, "magnetic_order": "ferromagnetic", "kind_of_order_is_decided_in_this_method": false}, "notes_on_the_results": {"notes": ["The cut breaks 27.4 Sc–Al (3.02 to 3.12 Å), 9.8 Sc–Ru (3.08 Å), 7.8 Al–Al (2.67 Å), 5.9 Ru–Al (2.61 Å) and 5.9 Sc–Sc (3.19 Å) bonds per nm², for the two new faces together.", "Another cut of this face gives 1.85 J/m², as the mean of its two sides.", "The remaining notes are on the crystal's structure and ground state.", "The magnetic order is undecided, since the lowest states are too close to rank with confidence. DFT often gives a metal weak moments that the real one lacks, so this one's may not be real."]}, "run_times": {"this_property": ["The learned potential PET-OMat, first guess at the structure, which DFT may not use (12 atoms): 11 s on 4 vCPUs (AMD EPYC).", "The learned potential PET-OMat, screening and relaxations of candidate slabs, 3 runs (at most 96 atoms): from 41 s (1 face) to 5.3 min (12 faces) on 16 vCPUs, summing to 7.3 min.", "r²SCAN relaxation in a fixed cell, 5 runs (spin-polarised, cell with vacuum): from 53 s (24 atoms, 49 k-points, 5 steps) to 6.9 min (72 atoms, 16 k-points, 5 steps) on 16 vCPUs (AMD EPYC), summing to 19 min.", "r²SCAN single point, 10 runs (spin-polarised): from 29 s (12 atoms, 968 k-points) to 9.7 min (72 atoms, 36 k-points, cell with vacuum) on 16 vCPUs (AMD EPYC), summing to 35 min.", "Together these used 16 vCPU-hours.", "These runs were for 5 cuts of its faces together."]}}